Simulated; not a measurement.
{"material": "amorphous SiO₂/largely crystalline HfO₂ with an oxide layer of 75% Ti and 25% Te", "family": "dipole layers between amorphous silica and largely crystalline hafnia", "design": {"dopant": "Ti", "codopant": "Te", "share": 25}, "added_cations_1e14_per_cm2": {"Te": 1.81, "Ti": 5.44}, "method": "Learned potentials made this structure. NEP89 quenched the two films, and PET-MAD relaxed them, and then, with every mass set to 25 u, melted the middle of the stack at 5000 K, held it at 3200 K for 4.5 ps, cooled it to 1400 K in 9 ps and then to 100 K, and relaxed it. r²SCAN at 500 eV (PAW, Γ point, dipole correction) then relaxed it for up to 12 steps, towards 0.12 eV/Å. Atoms tagged 0 stayed where the potentials put them, and those tagged 2 moved as one body. The undoped stacks' and crystalline oxides' values were calculated beforehand in the DFT code, with the same PAW files. A threshold shift is the vacuum step of a blank, which is the same stack with a layer of HfO₂, less this stack's.", "check_against_measurements": "This method missed its check: for six elements, differences between mean shifts were 0.32 V off, where 0.25 was allowed and predicting no change gives 0.44. That supports a large change's direction, and not its size. The other quantities are unchecked. No measured shift was compared for Te. Measured with Ti alone, in other stacks: about +0.25 V for 1 nm of its oxide (Maeng et al., Applied Physics Letters 96, 082905, 2010).", "limits": "There is no silicon channel, gate metal or fixed charge, and the layer was put at the interface by hand. The potentials have no explicit long-range electrostatics. PET-MAD's energies favour large dipoles more than r²SCAN's do, so it probably exaggerates differences between layers. The slab's free faces can set its gap. The melt's height is fixed by an assumed volume for each oxide, which the added thickness mostly repeats.", "note": "This is one small glass. Its step scatters from glass to glass by 0.6 to 1.2 V, depending on the layer, so only the mean of many is a prediction. A state's shares are as the DFT code divides it among the atoms, and another division would give other shares.", "zero_of_the_shifts": "The blank only adds HfO₂ to HfO₂, which should shift nothing, yet its vacuum step lies 0.26 ± 0.05 V from that of the stack with no layer, for an unknown cause. So the zero of these shifts is unsure by about that much, and those from the blank were mostly more negative than the measured ones.", "threshold_shift_of_all_cells_V": {"mean": -0.373, "standard_error": 0.063, "cells": 126, "mean_from_the_stack_with_no_layer": -0.104}, "r2SCAN": {"vacuum_step_hafnia_less_silica_eV": -0.246, "slab_gap_eV": 2.329, "highest_filled_state_shares": {"Si": 0.0, "O": 0.96, "Hf": 0.04, "Ti": 0.0, "Te": 0.0}, "lowest_empty_state_shares": {"Si": 0.0, "O": 0.24, "Hf": 0.02, "Ti": 0.73, "Te": 0.0}, "threshold_shift_V": -0.606, "largest_force_left_eV_per_angstrom": 0.103, "dopants": {"Te": {"effective_coordination_number": 3.22, "oxygen_bond_angstrom": 1.903, "share_of_its_oxygens_on_Si": 0.43, "share_of_its_oxygens_on_Hf": 0.43}, "Ti": {"effective_coordination_number": 4.15, "oxygen_bond_angstrom": 1.854, "share_of_its_oxygens_on_Si": 0.1, "share_of_its_oxygens_on_Hf": 0.81}}, "Si_O_Si_bridges": 43, "oxygens_on_one_Si": 10, "O_O_bonds": 0}, "structure_from_the_learned_potentials": {"cell_angstrom": [10.5, 10.5, 29.0], "elements": "Si O Si O O O O O O Si O O O O Si Si O Si O Si O O O O Si O Si Si O O Si O O Si Si Si O O O Si O Si O O O Si Si Si Si O O O O O O O O O O O Si Si O O Si O O Si O O O O O O O Hf Hf O O Hf O O O Hf O O Hf O Hf O O Hf O Hf O O Hf Hf O O Hf O O Hf O O O O Hf Hf Hf O O O O O Hf O Hf O O O O O O O O Hf Hf O O O Hf Hf Hf O O O O O O Hf Hf O O O O O O Ti O O O Ti O O O Te O O Ti O Ti Ti Te O Ti O", "tags": "000101000011010100011110011110011111011001010010000110010001110111100011112121111121212121212111112212112121222211122122222112111221221212221222111111111111111111111111", "positions_angstrom": [[9.522, 5.212, 6.304], [1.116, 10.161, 7.514], [8.882, 2.516, 6.297], [1.488, 10.101, 11.408], [2.77, 6.05, 5.471], [8.064, 2.731, 12.691], [8.828, 3.955, 5.52], [6.67, 3.954, 8.87], [2.35, 8.626, 5.589], [1.227, 9.735, 5.925], [9.9, 6.715, 17.738], [9.065, 5.616, 12.404], [7.623, 1.512, 6.03], [4.514, 8.313, 9.932], [9.323, 7.994, 6.244], [3.318, 4.43, 9.057], [2.025, 3.406, 5.209], [4.542, 7.228, 8.754], [2.175, 1.933, 7.26], [2.737, 0.537, 10.944], [8.483, 1.18, 10.488], [0.777, 1.842, 9.469], [2.485, 2.047, 11.41], [5.944, 7.46, 7.936], [6.15, 8.318, 6.556], [4.074, 10.381, 11.569], [8.419, 5.781, 10.956], [10.048, 7.958, 9.361], [2.884, 0.375, 9.332], [8.635, 5.38, 7.671], [1.447, 2.0, 5.802], [7.261, 9.365, 10.411], [6.165, 2.226, 10.79], [7.007, 9.32, 12.023], [2.595, 1.762, 15.986], [1.275, 2.891, 10.678], [1.71, 0.561, 5.082], [4.241, 3.142, 9.343], [5.623, 8.486, 12.289], [3.375, 7.465, 6.04], [9.518, 6.581, 5.461], [7.427, 1.694, 11.648], [7.717, 8.217, 6.136], [4.194, 5.772, 9.435], [3.365, 7.484, 7.665], [2.111, 4.739, 6.185], [1.39, 8.481, 11.533], [8.258, 4.146, 8.647], [6.875, 0.624, 7.196], [3.033, 4.495, 7.481], [9.944, 7.774, 7.75], [6.995, 0.36, 12.476], [0.223, 3.272, 11.839], [5.924, 9.937, 6.648], [8.842, 2.826, 7.895], [9.758, 9.51, 9.726], [4.935, 7.755, 5.584], [0.576, 4.932, 6.684], [10.242, 9.147, 5.555], [0.985, 7.732, 10.125], [8.37, 10.302, 9.638], [5.771, 2.684, 9.294], [5.98, 1.523, 8.188], [8.938, 7.044, 10.111], [4.26, 8.78, 11.441], [8.843, 4.45, 10.11], [8.166, 8.571, 12.908], [1.67, 0.915, 8.412], [10.326, 1.927, 5.925], [8.086, 10.448, 8.041], [1.977, 4.208, 9.965], [2.917, 8.01, 11.957], [6.471, 3.241, 19.075], [1.071, 8.62, 19.476], [1.497, 4.598, 23.914], [3.036, 9.416, 19.805], [8.502, 6.043, 22.384], [1.347, 2.72, 16.558], [8.907, 8.623, 19.745], [10.217, 10.269, 19.738], [4.049, 2.168, 16.601], [10.089, 0.845, 18.027], [6.746, 2.207, 21.908], [10.223, 7.01, 19.657], [1.491, 2.154, 23.851], [1.471, 5.457, 16.528], [3.246, 3.45, 23.49], [9.152, 3.661, 18.132], [6.747, 3.457, 23.494], [1.58, 0.412, 20.301], [5.0, 9.848, 23.91], [3.475, 9.379, 16.565], [10.244, 7.45, 21.893], [5.058, 1.848, 18.587], [8.361, 0.495, 20.282], [1.448, 5.802, 20.192], [6.881, 9.528, 20.042], [3.203, 4.755, 19.857], [6.75, 10.177, 22.097], [8.503, 9.855, 23.908], [5.207, 7.047, 18.673], [3.25, 4.921, 22.098], [3.571, 0.082, 18.27], [6.896, 5.827, 15.868], [10.247, 10.176, 22.087], [0.675, 4.84, 14.156], [3.245, 2.2, 21.903], [8.822, 5.276, 15.225], [5.0, 0.791, 22.388], [10.25, 8.704, 23.476], [1.498, 0.788, 22.376], [10.239, 2.204, 21.897], [5.223, 9.464, 15.714], [5.94, 1.576, 14.5], [8.614, 5.724, 20.192], [8.498, 2.162, 23.86], [5.0, 6.039, 22.387], [4.9, 5.791, 20.263], [3.252, 8.702, 23.481], [6.76, 7.455, 21.902], [3.254, 7.448, 21.898], [3.252, 10.173, 22.09], [4.994, 4.6, 23.918], [4.983, 8.558, 20.12], [6.391, 3.81, 15.807], [1.5, 7.407, 23.846], [5.099, 6.815, 16.48], [10.262, 6.463, 15.89], [9.518, 3.973, 13.288], [8.51, 7.411, 23.859], [6.749, 4.928, 22.105], [3.446, 8.053, 18.152], [8.498, 0.795, 22.382], [1.499, 6.034, 22.38], [4.868, 3.166, 14.737], [4.993, 2.157, 23.864], [6.562, 8.742, 18.182], [5.005, 7.408, 23.857], [8.5, 4.605, 23.915], [10.249, 4.921, 22.094], [5.428, 0.596, 20.115], [6.755, 8.705, 23.486], [10.246, 3.451, 23.486], [1.501, 9.848, 23.901], [0.286, 8.217, 12.674], [3.569, 4.983, 15.135], [6.883, 5.768, 17.992], [2.758, 2.576, 14.545], [2.514, 7.809, 15.722], [7.328, 1.563, 15.632], [7.624, 7.723, 15.898], [10.125, 8.33, 15.18], [5.123, 3.914, 12.847], [3.304, 6.363, 16.462], [3.584, 2.963, 19.26], [3.654, 5.554, 18.117], [9.105, 2.384, 15.575], [5.338, 5.724, 12.412], [8.04, 10.334, 15.263], [6.284, 6.111, 13.945], [6.885, 9.256, 16.378], [2.208, 0.241, 15.811], [1.887, 4.208, 15.242], [7.741, 4.492, 19.013], [9.656, 9.43, 13.787], [6.635, 0.994, 17.184], [10.008, 2.397, 17.174], [6.78, 5.823, 11.131]]}, "structure_after_r2SCAN": {"cell_angstrom": [10.5, 10.5, 29.0], "elements": "Si O Si O O O O O O Si O O O O Si Si O Si O Si O O O O Si O Si Si O O Si O O Si Si Si O O O Si O Si O O O Si Si Si Si O O O O O O O O O O O Si Si O O Si O O Si O O O O O O O Hf Hf O O Hf O O O Hf O O Hf O Hf O O Hf O Hf O O Hf Hf O O Hf O O Hf O O O O Hf Hf Hf O O O O O Hf O Hf O O O O O O O O Hf Hf O O O Hf Hf Hf O O O O O O Hf Hf O O O O O O Ti O O O Ti O O O Te O O Ti O Ti Ti Te O Ti O", "tags": "000101000011010100011110011110011111011001010010000110010001110111100011112121111121212121212111112212112121222211122122222112111221221212221222111111111111111111111111", "positions_angstrom": [[9.522, 5.212, 6.304], [1.116, 10.161, 7.514], [8.882, 2.516, 6.297], [1.607, 10.028, 11.405], [2.77, 6.05, 5.471], [8.175, 2.676, 12.662], [8.828, 3.955, 5.52], [6.67, 3.954, 8.87], [2.35, 8.626, 5.589], [1.227, 9.735, 5.925], [10.334, 6.494, 17.557], [9.201, 5.47, 12.43], [7.623, 1.512, 6.03], [4.582, 8.33, 9.907], [9.323, 7.994, 6.244], [3.34, 4.42, 9.057], [2.025, 3.406, 5.209], [4.542, 7.228, 8.754], [2.175, 1.933, 7.26], [2.827, 0.492, 10.919], [8.584, 1.156, 10.426], [0.796, 1.823, 9.47], [2.567, 2.0, 11.376], [5.944, 7.46, 7.936], [6.15, 8.318, 6.556], [4.182, 10.361, 11.537], [8.581, 5.72, 10.987], [10.164, 7.937, 9.351], [2.91, 0.361, 9.299], [8.635, 5.38, 7.671], [1.447, 2.0, 5.802], [7.379, 9.293, 10.371], [6.255, 2.155, 10.769], [7.174, 9.24, 11.988], [2.963, 1.608, 15.847], [1.34, 2.843, 10.677], [1.71, 0.561, 5.082], [4.276, 3.144, 9.36], [5.76, 8.456, 12.263], [3.375, 7.465, 6.04], [9.518, 6.581, 5.461], [7.55, 1.646, 11.603], [7.717, 8.217, 6.136], [4.2, 5.775, 9.434], [3.365, 7.484, 7.665], [2.111, 4.739, 6.185], [1.545, 8.399, 11.462], [8.258, 4.146, 8.647], [6.875, 0.624, 7.196], [3.033, 4.495, 7.481], [9.944, 7.774, 7.75], [7.194, 0.283, 12.42], [0.313, 3.169, 11.854], [5.924, 9.937, 6.648], [8.842, 2.826, 7.895], [9.858, 9.491, 9.7], [4.935, 7.755, 5.584], [0.576, 4.932, 6.684], [10.242, 9.147, 5.555], [1.157, 7.736, 10.006], [8.458, 10.266, 9.608], [5.801, 2.668, 9.31], [5.98, 1.523, 8.188], [9.142, 6.984, 10.164], [4.39, 8.762, 11.435], [8.91, 4.399, 10.086], [8.341, 8.477, 12.84], [1.67, 0.915, 8.412], [10.326, 1.927, 5.925], [8.086, 10.448, 8.041], [2.006, 4.178, 9.965], [3.063, 7.955, 11.935], [6.902, 2.981, 18.916], [1.553, 8.328, 19.293], [2.007, 4.272, 23.726], [3.513, 9.126, 19.638], [9.012, 5.717, 22.196], [1.691, 2.553, 16.393], [9.393, 8.325, 19.582], [10.705, 9.979, 19.548], [4.41, 2.018, 16.466], [10.518, 0.587, 17.815], [7.255, 1.882, 21.72], [10.722, 6.716, 19.486], [2.0, 1.829, 23.664], [1.854, 5.308, 16.379], [3.756, 3.125, 23.303], [9.546, 3.391, 17.94], [7.257, 3.132, 23.307], [2.071, 0.113, 20.098], [5.51, 9.523, 23.723], [3.885, 9.191, 16.386], [10.754, 7.124, 21.705], [5.494, 1.551, 18.442], [8.858, 0.185, 20.087], [1.928, 5.498, 20.008], [7.397, 9.204, 19.886], [3.681, 4.454, 19.704], [7.26, 9.851, 21.91], [9.013, 9.529, 23.721], [5.637, 6.759, 18.512], [3.76, 4.596, 21.911], [4.067, -0.187, 18.106], [7.267, 5.605, 15.773], [10.756, 9.851, 21.899], [0.967, 4.73, 14.049], [3.755, 1.874, 21.715], [9.19, 5.064, 15.146], [5.51, 0.466, 22.201], [10.76, 8.378, 23.289], [2.008, 0.463, 22.188], [10.749, 1.878, 21.709], [5.638, 9.223, 15.544], [6.178, 1.36, 14.393], [9.119, 5.424, 20.013], [9.008, 1.836, 23.672], [5.51, 5.714, 22.199], [5.4, 5.475, 20.073], [3.761, 8.377, 23.293], [7.27, 7.13, 21.714], [3.764, 7.123, 21.71], [3.762, 9.847, 21.902], [5.504, 4.275, 23.731], [5.451, 8.249, 19.924], [6.79, 3.581, 15.608], [2.009, 7.081, 23.658], [5.501, 6.556, 16.333], [10.646, 6.323, 15.699], [9.666, 3.838, 13.364], [9.02, 7.086, 23.671], [7.259, 4.602, 21.917], [3.872, 7.792, 17.938], [9.008, 0.47, 22.194], [2.009, 5.709, 22.192], [5.195, 3.007, 14.597], [5.503, 1.832, 23.676], [7.03, 8.51, 18.001], [5.515, 7.082, 23.669], [9.009, 4.28, 23.728], [10.759, 4.596, 21.907], [5.915, 0.296, 19.939], [7.265, 8.379, 23.299], [10.755, 3.126, 23.299], [2.011, 9.523, 23.714], [0.418, 8.043, 12.542], [3.923, 4.828, 14.977], [7.319, 5.526, 17.858], [3.105, 2.416, 14.402], [2.906, 7.635, 15.553], [7.637, 1.4, 15.436], [8.05, 7.479, 15.737], [10.464, 8.224, 15.053], [5.391, 3.825, 12.726], [3.662, 6.197, 16.365], [4.032, 2.668, 19.099], [4.069, 5.304, 17.974], [9.452, 2.2, 15.339], [5.549, 5.656, 12.418], [8.408, 10.139, 15.09], [6.616, 5.944, 13.869], [7.295, 9.005, 16.214], [2.611, 0.076, 15.682], [2.226, 4.07, 15.079], [8.169, 4.224, 18.883], [9.879, 9.311, 13.685], [7.042, 0.821, 17.003], [10.369, 2.135, 16.964], [6.938, 5.846, 11.108]]}, "run_times": ["melt and quench of 2 cells with the learned potential PET-MAD, 64 runs (168 atoms): 2,744 to 5,994 s each on 4 vCPUs (AMD EPYC, Intel Xeon).", "r²SCAN relaxation, 128 runs (168 atoms): 97 to 1,153 s each on 16 vCPUs (AMD EPYC, Intel Xeon).", "HSE06 single point, 4 runs (168 atoms): 422 to 689 s each on 16 vCPUs (AMD EPYC, Intel Xeon)."]}